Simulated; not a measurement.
{"formula": "KAuSe2", "space_group": "P4/mbm", "property": "refractive index and optical absorption", "method": {"name": "r²SCAN+rVV10 by independent particles, moved to HSE06's gap, without excitons, local fields, phonons or spin–orbit coupling", "program": "dft", "known_error": "In our tests on 54 crystals with direct gaps over 1.2 eV, it missed the refractive index measured below the gap by 3% on average, while Abbe numbers were about a quarter too high, and absorption near the edge was often only half the measured."}, "notes": ["If p, d or f levels of Au form a band edge, spin–orbit coupling mixes them, which can brighten a weak or forbidden transition, though not one that parity forbids.", "The onsets share the error of HSE06's gap. In our tests on 150 semiconductors to which it gave 1 to 4 eV, HSE06 missed the measured gap by 0.3 eV on average, and was up to about 1 eV too narrow in ionic ones.", "Coordinates of k are in the reciprocal axes of the conventional cell."], "caution": "Some of these results are doubtful; see the notes after them.", "structure": {"cell": {"a": 7.643, "c": 3.679}, "sites": [["K", "2a", 0, 0, 0], ["Au", "2d", 0, 0.5, 0], ["Se", "4h", 0.155, 0.655, 0.5]], "relaxed_in": "r²SCAN+rVV10", "starting_structure": "a measured one from the Crystallography Open Database"}, "values": {"refractive_index_at_long_wavelengths": 2.79, "electronic_permittivity": 7.81, "refractive_index_at_589_nm": 3.59, "refractive_index_at_589_nm_by_polarisation": {"across c": 3.05, "along c": 4.48}, "birefringence_at_long_wavelengths": 0.776, "birefringence_at_589_nm": 1.422, "abbe_number": null, "onset_of_direct_absorption_at_1_per_μm_eV": 2.11, "onset_above_band_gap_eV": 0.52, "onset_of_direct_absorption_at_10_per_μm_eV": 2.4, "direct_absorption_at_589_nm_per_μm": 0.97, "efficiency_of_an_ideal_solar_cell_0.5_μm_thick_by_direct_absorption_percent": 15.7}, "ground_state": {"method": "r²SCAN+rVV10", "program": "dft", "energy_above_hull_meV_per_atom": 0, "magnetic_order": "none"}, "notes_on_the_results": {"notes": ["Every transition is moved up by 0.62 eV, which makes the least direct gap 1.90 eV, as in HSE06. The band gap in HSE06 is 1.59 eV, and without phonons nothing is absorbed between the two.", "The transition across r²SCAN+rVV10's least direct gap, at a point near k = (0, 0, 0.21), is weak: its Kane energy 2|p|²/m is 0.02 eV, as a mean over polarisations (0.03 across c and 0.00 along c). That is summed over the 2 transitions within about 0.03 eV of the lowest. The first transition at that point whose mean Kane energy is 1 eV or more lies 0.76 eV higher.", "The polarisations' onsets lie close together: their spread, from where one reaches 1 per μm to where all do, is 0.01 eV.", "Up to 9 eV, the mean ε₂, smoothed, has peaks of 19 at 2.7 eV and 7.8 at 6.5 eV.", "Light of 589 nm lies above the direct gap, so the index there is the real part of a complex one, which we haven't tested and which can change fast with the wavelength. The mean index rises by 1.4104 from 656 to 486 nm, for an Abbe number of 1.8, which doesn't count, since the crystal absorbs at or near those wavelengths.", "Sunlight (AM1.5G) offers 25.8 mA/cm² above the band gap of 1.59 eV, of which a film 500 nm thick on a mirror, with no reflection at its front, absorbs 13.4 by direct transitions. With only the radiative loss of a perfect absorber with that gap, a film's efficiency would be 15.7%. With so indirect a gap a real film also absorbs with a phonon's help, as silicon does, and could be far more efficient.", "The remaining notes are on the crystal's structure and ground state.", "Learned potentials relaxed some other structures of this formula and put them higher, and DFT didn't calculate them, so one may still be lower.", "At its size, the gap in r²SCAN+rVV10 is typically 20 to 40% too narrow, by our tests, and can be under half the real one."]}, "run_times": {"this_property": ["HSE06 single point with band energies (8 atoms, 64 k-points, bands at 3 k-points): 24 s on 16 vCPUs (AMD EPYC).", "r²SCAN+rVV10 single point with independent-particle optics, 2 runs (8 atoms, 160 k-points): 17 s (1 k-point for the optics, 13 empty bands) and 4.0 min (40 empty bands) on 4 vCPUs (AMD EPYC).", "Together these used 23 vCPU-minutes."]}}